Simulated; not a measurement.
{"formula": "YSc5Al6", "space_group": "Immm", "property": "plasma frequency and Fermi velocity", "method": {"name": "r²SCAN", "program": "The DFT code and BoltzTraP2 26.3.1", "known_error": "In our tests on 28 metals, its plasma frequencies missed the measured ones by 13% in the median and were mostly too high, most of all in the magnets Fe and FeSn, at 1.7 and 2.6 times the measured."}, "notes": ["BoltzTraP2 interpolated the bands from 8410 irreducible k-points. The sums over the Fermi surface are at 300 K, without spin–orbit coupling. The plasma frequency is Drude's, unscreened. All electrons are taken to have one mean free path λ, which isn't calculated. Correlations that make electrons heavier are left out."], "caution": "Some of these results are doubtful; see the notes after them.", "values": {"plasma_frequency_eV": 3.13, "rms_fermi_velocity_1e5_m_per_s": 4.59, "resistivity_times_mean_free_path_1e-16_ohm_m2": 25.1, "lowest_plasma_frequency_eV": 3.08, "highest_plasma_frequency_eV": 3.18, "resistivity_times_mean_free_path_along_best_axis_1e-16_ohm_m2": 24.8, "resistivity_times_mean_free_path_along_worst_axis_1e-16_ohm_m2": 25.5}, "structure": {"cell": {"a": 4.825, "b": 6.809, "c": 14.48}, "sites": [["Y", "2a", 0, 0, 0], ["Sc", "2d", 0.5, 0, 0.5], ["Sc", "4i", 0, 0, 0.3309], ["Sc", "4j", 0.5, 0, 0.1628], ["Al", "4h", 0, 0.2316, 0.5], ["Al", "8l", 0, 0.2594, 0.1708]], "relaxed_in": "r²SCAN", "starting_structure": "a calculated one from the Alexandria database"}, "ground_state": {"method": "r²SCAN", "program": "dft", "energy_above_hull_meV_per_atom": 27, "magnetic_order": "none"}, "notes_on_the_results": {"notes": ["The plasma frequency is 3.18 eV along b, 3.14 along a and 3.08 along c, with a root mean square of 3.13. On their own k-mesh, these sums have 0.35 states per eV and atom at the Fermi level.", "The resistivity times λ is 24.8 × 10⁻¹⁶ Ω m² along b, 25.0 along a and 25.5 along c, with a harmonic mean of 25.1.", "These figures aren't quite converged: between the two densest k-meshes that were used, the lowest, the middle and the highest plasma frequency differ by 0.13, 0.15 and 0.10 eV, and their root mean square by 4%."]}, "run_times": {"this_property": ["r²SCAN single point with band energies, 16 runs (12 atoms, 192 k-points): from 9 s (bands at 65 k-points) to 35 s (bands at 1,682 k-points) on 16 vCPUs (AMD EPYC), summing to 6.0 min.", "BoltzTraP2, band interpolation and Boltzmann transport, 5 runs (12 atoms, 7 bands): from 4 s (159 irreducible k-points) to 47 s (2,800 irreducible k-points) on 4 vCPUs (AMD EPYC), summing to 67 s.", "BoltzTraP2, band interpolation and Boltzmann transport (12 atoms, 7 bands, 8,410 irreducible k-points): 4.1 min on 32 vCPUs (Intel Xeon).", "Together these used 3.9 vCPU-hours."]}}